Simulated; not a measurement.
{"formula": "Bi2MgNiO6", "space_group": "P2_1/c", "property": "band gap", "method": {"name": "HSE06, without phonons or spin–orbit coupling", "program": "dft", "known_error": "In our tests on 44 magnetic insulators of 3d metals, HSE06 missed the measured gap, mostly an edge of absorption, by 0.7 eV on average, and was usually too wide."}, "notes": ["Those differ slightly, which adds to the error of any difference between the runs, and can by itself fail a check.", "Spin–orbit coupling, which is left out, may narrow or close this gap.", "In our tests on 266 insulators with bismuth, it took 0.45 eV off the gap in the median, and up to 1.7.", "HSE06 can hold up moments and open a false gap in a compound that is really a metal, as many with one d electron or a mixed valence are.", "HSE06 with spin–orbit coupling isn't set up here for magnets.", "Coordinates of k are in the reciprocal axes of the conventional cell.", "The remaining notes are on the crystal's structure and ground state.", "r²SCAN+U can choose the wrong magnetic order, or give one to a crystal that really has none."], "caution": "The crystal's structure or ground state is in some doubt; see the notes after the results.", "values": {"band_gap_eV": 0.61, "gap_type": "indirect", "valence_top_at": "zone-boundary point k = (0.5, 0.5, 0)", "conduction_bottom_at": "zone-boundary point k = (0, 0.5, 0.5)", "least_direct_gap_eV": 0.79, "least_direct_gap_at": "zone-boundary point k = (0, 0.5, 0.5)", "band_gap_with_spin_orbit_eV": null, "sizes_of_the_largest_moments_within_atomic_spheres_μB": {"Ni": 1.7, "O": 0.14}}, "structure": {"cell": {"a": 5.342, "b": 5.672, "c": 9.393, "beta": 124.1}, "sites": [["Bi", "4e", 0.2202, 0.0576, 0.7353], ["Mg", "2a", 0, 0, 0], ["Ni", "2d", 0.5, 0, 0.5], ["O", "4e", 0.1272, 0.1797, 0.4527], ["O", "4e", 0.2372, 0.6944, 0.4229], ["O", "4e", 0.3844, 0.061, 0.2537]], "relaxed_in": "r²SCAN+U (U = 2.4 eV on Ni)", "starting_structure": "a calculated one from the Alexandria database"}, "ground_state": {"method": "r²SCAN+U", "program": "dft", "energy_above_hull_meV_per_atom": 78, "band_gap_eV": 0.0, "band_gap_with_spin_orbit_eV": 0.0, "magnetic_order": "antiferromagnetic"}, "notes_on_the_results": {"notes": ["The structure was relaxed as a metal's, since r²SCAN+U leaves it no gap.", "The remaining notes are on the crystal's structure and ground state.", "The crystal comes out as a metal with its U, which suits insulators: a U favours moments, and an order of charges or orbitals that would open a gap can be missed."]}, "run_times": {"this_property": ["HSE06 single point with band energies, 2 runs (20 atoms, 64 k-points, bands at 6 k-points, spin-polarised): 2.5 to 2.8 min each on 16 vCPUs (AMD EPYC).", "PBEsol+U single point, 2 runs (20 atoms, 12 k-points, spin-polarised): 11 to 16 s each on 4 vCPUs (AMD EPYC).", "PBEsol+U search for the lowest filling of the orbitals (20 atoms, 12 k-points, spin-polarised, light settings): 16 s on 4 vCPUs (AMD EPYC).", "HSE06 single point with band energies (20 atoms, 64 k-points, bands at 7 k-points, spin-polarised): 16 min on 16 vCPUs (AMD EPYC).", "Together these used 5.6 vCPU-hours."]}}